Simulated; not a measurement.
{"formula": "Y2MnHfO6", "space_group": "P2_1/c", "property": "relaxed structure and formation energy", "method": {"name": "r²SCAN+U (U = 1.7 eV on Mn)", "program": "dft", "known_error": "On oxides and halides with a U in our tests, it missed measured formation enthalpies by 0.03 eV per atom and volumes by 1% on average. Its competing phases and elements may have used any of our builds. Put on one zero, their energies agreed within 0.13 meV per atom in nine of ten, but about one magnetic run in fifty ended in another state."}, "notes": ["A learned potential took the relaxation's first steps, and DFT finished it. No distortion of lower symmetry was looked for, except any that an order of spins or orbitals brings, so the crystal may be unstable against one.", "The values with spin–orbit coupling rest on a further run, with no atom moved and the spins started along c. All the others leave it out.", "The hull is built from a list of measured and predicted phases of these elements, in the same method. Most of those were relaxed by a learned potential and then loosely by DFT, which in a few left the potential's cell as it was.", "The energies of the metals with a U, and of O₂, F₂ and Cl₂, each have a shift that is fitted to measured formation enthalpies.", "A label such as O1 counts that element's sites, in the structure's order.", "Our list of phases has no other structure of this formula, so none was compared.", "Its gap is called direct or indirect in the zone of the magnetic cell, which is twice as large as the crystal's primitive cell and folds its bands.", "In our tests on oxides of divalent Mn or Ni, the gap in r²SCAN with a U was mostly too narrow, by up to 1.8 eV.", "r²SCAN+U can choose the wrong magnetic order, or give one to a crystal that really has none."], "structure": {"cell": {"a": 5.441, "b": 5.735, "c": 9.631, "beta": 122.97}, "sites": [["Y", "4e", 0.2187, 0.0626, 0.7432], ["Mn", "2a", 0, 0, 0], ["Hf", "2d", 0.5, 0, 0.5], ["O", "4e", 0.1319, 0.1892, 0.437], ["O", "4e", 0.2322, 0.7045, 0.4182], ["O", "4e", 0.4014, 0.0675, 0.2616]], "relaxed_in": "r²SCAN+U (U = 1.7 eV on Mn)", "before_relaxation": {"source": "a calculated one from the Open Quantum Materials Database", "space_group": "P2_1/c", "cell": {"a": 5.435, "b": 5.756, "c": 9.556, "beta": 123.62}, "sites": [["Y", "4e", 0.2233, 0.0648, 0.7453], ["Mn", "2a", 0, 0, 0], ["Hf", "2d", 0.5, 0, 0.5], ["O", "4e", 0.1295, 0.1863, 0.4369], ["O", "4e", 0.242, 0.7012, 0.4235], ["O", "4e", 0.3949, 0.0632, 0.2584]]}}, "values": {"formation_energy_eV_per_atom": -3.525, "energy_above_hull_meV_per_atom": 42, "band_gap_eV": 3.62, "gap_is_direct": false, "least_direct_gap_eV": 3.63, "density_g_per_cm3": 6.68, "volume_Å3_per_atom": 12.61, "magnetic_order": "antiferromagnetic", "kind_of_order_is_decided_in_this_method": true, "net_moment_μB_per_formula_unit": 0.0, "formation_energy_with_spin_orbit_eV_per_atom": -3.524, "band_gap_with_spin_orbit_eV": 3.61, "dimensions_of_bonding": 3, "is_polar": false, "nearest_neighbours_Å": {"Hf–O": 2.06, "Mn–O": 2.13, "Y–O": 2.22}, "neighbours": {"Y": "7 O at 2.22 to 2.82 Å [1 more O at 3.10 Å]", "Mn": "6 O (2 at 2.13, 2 at 2.16 and 2 at 2.30 Å) [MnO₆ octahedron, angles 85 to 95°]", "Hf": "6 O (2 at 2.06 and 4 at 2.09 Å) [HfO₆ octahedron]", "O1": "1 Hf at 2.06 Å, 1 Mn at 2.13 Å and 3 Y (1 at 2.27, 1 at 2.59 and 1 at 2.82 Å)", "O2": "1 Hf at 2.09 Å, 1 Mn at 2.16 Å and 2 Y at 2.25 and 2.46 Å", "O3": "1 Hf at 2.09 Å, 2 Y at 2.22 and 2.31 Å and 1 Mn at 2.30 Å"}, "shortest_distances_of_other_pairs_Å": {"Y–Mn": 3.19, "Y–Hf": 3.26, "Y–Y": 3.77, "Mn–Hf": 3.95}, "lowest_mixture_of_other_formulas": [{"formula": "Y4Hf3O12", "space_group": "P-1", "share_of_atoms": 0.633, "formation_energy_eV_per_atom": -3.969, "structure_is_from": "our own calculations"}, {"formula": "MnO", "space_group": "Fm-3m", "share_of_atoms": 0.2, "formation_energy_eV_per_atom": -1.97, "structure_is_from": "the Materials Project"}, {"formula": "Y2O3", "space_group": "Ia-3", "share_of_atoms": 0.167, "formation_energy_eV_per_atom": -3.96, "structure_is_from": "the Materials Project"}], "energy_above_that_mixture_meV_per_atom": 42}, "notes_on_the_results": {"notes": ["Through its 7 O, Y shares a face with 1 Mn, edges with 3 Y, 1 Mn and 3 Hf, and corners with 4 Y, 2 Mn and 1 Hf. Through its 6 O, Mn shares faces with 2 Y, edges with 2 Y, and corners with 4 Y and 6 Hf. Through its 6 O, Hf shares edges with 6 Y, and corners with 2 Y and 6 Mn.", "The formation energy is relative to hcp Y (ferromagnetic in r²SCAN, unlike the real metal; the moments lower that metal by about 40 meV per Y atom), Mn's fitted energy, hcp Hf and O₂'s fitted energy.", "Occupations of the d shells' natural orbitals, out of 1 for each spin, with U = 1.7 eV on Mn: Mn, majority 1.00, 0.99 × 4 and minority 0.10, 0.08, 0.03 × 3."]}, "run_times": {"relaxation_and_ground_state": ["The learned potential PET-OMat, first guess at the structure, which DFT may not use (20 atoms): 10 s on 4 vCPUs (AMD EPYC).", "r²SCAN+U single point, 5 runs (20 atoms, spin-polarised): from 13 s (24 k-points, light settings) to 21 s (36 k-points) on 4 vCPUs (AMD EPYC), summing to 80 s.", "r²SCAN+U single point, 10 runs (spin-polarised): from 10 s (40 atoms, 12 k-points, light settings) to 37 s (40 atoms, 80 k-points) on 16 vCPUs, summing to 3.0 min.", "r²SCAN+U relaxation (20 atoms, 36 k-points, spin-polarised, 6 steps): 16 s on 16 vCPUs (AMD EPYC).", "r²SCAN+U single point with band energies, 5 runs (40 atoms, spin-polarised): from 14 s (12 k-points, bands at 12 k-points) to 1.9 min (80 k-points, bands at 74 k-points) on 16 vCPUs (AMD EPYC), summing to 4.8 min.", "r²SCAN+U+SOC single point with band energies (40 atoms, 12 k-points, bands at 12 k-points): 42 s on 16 vCPUs (AMD EPYC).", "Together these used 2.5 vCPU-hours."]}}